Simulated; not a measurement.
{"formula": "SrCa2RhO5", "space_group": "Immm", "property": "band gap", "method": {"name": "HSE06, without phonons or spin–orbit coupling", "program": "dft", "known_error": "In our one test on a magnet of a 4d or 5d metal HSE06's gap was about 2 eV wider than the measured one, and in 44 magnetic insulators of 3d metals it missed by 0.7 eV on average."}, "notes": ["Whether the gap is direct is judged in the zone of the magnetic cell, which is 4 times as large as the crystal's primitive cell and folds its bands.", "An atomic sphere holds only a third to three quarters of a 4d or 5d ion's spin.", "The remaining notes are on the crystal's structure and ground state.", "r²SCAN can choose the wrong magnetic order, or give one to a crystal that really has none."], "caution": "Some of these results are doubtful; see the notes after them.", "values": {"band_gap_eV": 1.63, "gap_type": "direct", "least_direct_gap_eV": 1.63, "sizes_of_the_largest_moments_within_atomic_spheres_μB": {"Rh": 0.49, "O": 0.28}}, "structure": {"cell": {"a": 3.717, "b": 5.712, "c": 11.269}, "sites": [["Sr", "2a", 0, 0, 0], ["Ca", "4j", 0.5, 0, 0.2865], ["Rh", "2c", 0.5, 0.5, 0], ["O", "2d", 0.5, 0, 0.5], ["O", "8l", 0, 0.2428, 0.3678]], "relaxed_in": "r²SCAN", "starting_structure": "a calculated one from the Alexandria database"}, "ground_state": {"method": "r²SCAN", "program": "dft", "energy_above_hull_meV_per_atom": 39, "band_gap_eV": 0.32, "magnetic_order": "antiferromagnetic"}, "notes_on_the_results": {"notes": ["HSE06 was started in more than one way, since it can stay in whichever state of an open shell it begins with.", "The run that is given began from a filling of the orbitals that a search in PBEsol+U had found, with a U on the d or f orbitals in its semilocal first stage alone.", "It ends 6.8 meV per atom below the state that HSE06 reaches from r²SCAN's moments alone, on the same structure.", "That state wasn't tested for stability, and a still lower one, with another gap, may exist.", "Its orbitals have less symmetry than the structure, which wasn't relaxed in that state.", "A distortion would probably widen the gap, and an edge may lie at only some of the k-points that the structure makes equivalent.", "HSE06 can hold up moments and open a false gap in a compound of a 4d or 5d metal that is really a metal, as many ruthenates and molybdates are.", "The remaining notes are on the crystal's structure and ground state.", "In its magnetic order, a distortion shifts atoms by up to 0.03 Å, which is averaged out in the structure that is given.", "The ground state leaves out spin–orbit coupling, which is strong on Rh, and can change or remove the moments, and with them the order and any gap."]}, "run_times": {"this_property": ["HSE06 single point with band energies (36 atoms, 18 k-points, bands at 8 k-points, spin-polarised): 2.0 min on 16 vCPUs (AMD EPYC).", "PBEsol+U single point (36 atoms, 9 k-points, spin-polarised): 20 s on 4 vCPUs (Intel Xeon).", "PBEsol+U single point, 5 runs (36 atoms, 9 k-points, spin-polarised): 8 to 10 s each on 16 vCPUs (Intel Xeon), summing to 43 s.", "PBEsol+U search for the lowest filling of the orbitals (36 atoms, 9 k-points, spin-polarised, light settings): 8.2 min on 4 vCPUs (Intel Xeon).", "HSE06 single point with band energies (36 atoms, 18 k-points, bands at 8 k-points, spin-polarised): 26 min on 16 vCPUs (Intel Xeon).", "Together these used 8.2 vCPU-hours."]}}